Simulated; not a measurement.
{"formula": "Yb5Rh4Ge10", "space_group": "P4/mbm", "property": "a calculation that gave no result", "of": {"calculation": "the analysis of the shells"}, "method": {"name": "the analysis of the shells, for the crystal as relaxed in r²SCAN", "program": "dft"}, "notes": ["The remaining notes are on the crystal's structure and ground state.", "r²SCAN binds trivalent Yb too weakly, by about 0.6 eV for each Yb atom beyond its usual error, and divalent YbCl₂ by 0.4, in our tests against measurement. It also puts Yb's filled 4f levels too high, which narrows the gap of a compound of divalent Yb or closes it."], "caution": "The crystal's structure or ground state is in some doubt; see the notes after the results.", "structure": {"cell": {"a": 12.938, "c": 4.302}, "sites": [["Yb", "2a", 0, 0, 0], ["Yb", "4h", 0.1137, 0.6137, 0.5], ["Yb", "4h", 0.3256, 0.8256, 0.5], ["Rh", "8i", 0.0207, 0.2452, 0], ["Ge", "4g", 0.4327, 0.9327, 0], ["Ge", "8i", 0.1625, 0.8, 0], ["Ge", "8j", 0.0035, 0.1578, 0.5]], "relaxed_in": "r²SCAN", "starting_structure": "a calculated one from the Materials Project"}, "ground_state": {"method": "r²SCAN", "program": "dft", "energy_above_hull_meV_per_atom": 6, "magnetic_order": "antiferromagnetic", "kind_of_order_is_decided_in_this_method": false}, "notes_on_the_results": {"notes": ["The DFT code has no result, since this run didn't finish.", "The remaining notes are on the crystal's structure and ground state.", "The magnetic order is undecided, since the lowest states are too close to rank with confidence. DFT often gives a metal weak moments that the real one lacks, so this one's may not be real.", "Spin–orbit coupling takes the ground state's density of states at the Fermi level from 1.13 to 1.70 per eV per atom. So large a change may come from a sharp peak, and is then unreliable.", "Spin–orbit coupling takes the ground state's largest spin moment from 0.34 to 0.20 μB."]}, "run_times": {"this_calculation": ["r²SCAN single point with density of states, with its SCF unconverged (38 atoms, 72 k-points, 375-point k-mesh for the density of states, spin-polarised): 47 min on 16 vCPUs (Intel Xeon).", "r²SCAN single point with density of states (38 atoms, 72 k-points, 375-point k-mesh for the density of states, spin-polarised): 93 min on 32 vCPUs (Intel Xeon).", "r²SCAN single point with density of states, unfinished (38 atoms, 325 k-points, 375-point k-mesh for the density of states, spin-polarised): 5.0 h on 16 vCPUs (Intel Xeon).", "Together these used 142 vCPU-hours."]}}